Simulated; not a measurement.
{"property": "migration barrier of a dopant or an impurity", "host": "Ga2O3", "host_structure": "β-phase", "guest": "Ti", "defect": "interstitial Ti", "charge": 4, "unpaired_electrons": 0, "choice_of_charge": "A rough first look in r²SCAN tried the charges +4, +3 and +2. This one was taken as the lowest of those over part of the gap. It needn't be the stable one at a given Fermi level.", "definition": "The highest point of the lowest path that was found on which the guest can travel without end in at least one direction, counted from the defect's lowest form (a form is a relaxed local minimum), at a fixed charge and spin. As for diffusion in equilibrium, the path needn't pass through that form, though a guest that starts there has to get out of it first. The guest may take a host atom's site while that atom stays beside it (within 3.3 Å for the lowest form, unless the path has a lower one, and about 4.5 Å on the way, or 0.3 Å more in the larger cell). It leaves out the energy to form the defect, and any trapping at others.", "method": "Plane-wave PAW DFT in our DFT code, on the host's r²SCAN lattice, with the supercell fixed and all atoms free. Forms were relaxed from many starts and joined by climbing-image elastic bands, in r²SCAN at 420 eV, in 90 sites with one mean-value k-point. The search then went on from its low forms and hops in 240 sites with one mean-value k-point. In all it took 172 relaxations and 125 bands in r²SCAN. r²SCAN's barrier is from single points on the deciding structures, at 520 eV with 2×2×2 k-points. HSE06's adds to each of those the change from r²SCAN to HSE06 in the 90-site cell, where both relaxed the forms and the bands. HSE06 had no search of its own. The barrier has no spin polarisation. Single points at 420 eV, with the searches' k-points, then tested the lowest form and the highest saddle against r²SCAN's triplet and, if that lay under 2.5 eV above, against a start with opposite spins. Warnings about magnetism can come from those. A charged cell has a uniform background, and no correction, which would nearly cancel in a barrier. There is no zero-point, thermal, spin–orbit or added dispersion term.", "known_errors": "Against measured barriers of interstitials, r²SCAN missed 13 in covalent semiconductors, mostly silicon, by 0.11 eV on average (at worst 0.75 too low); 5 of H, Li and He in TiO₂, SnO₂ and In₂O₃ by 0.42 eV on average (at worst 1.15 too low); and 10 loosely measured ones, most in nitrides, by 0.43 eV on average (at worst 1.15 too low). HSE06 did about as well. None was of a halogen or in HfO₂, ZrO₂ or Al₂O₃, and a measured barrier can include trapping or be along a harder direction. The search can miss a lower form or path. A second one, with other random starts and twice the effort, moved 3 of 97 barriers by over 0.1 eV. VASP, on the same structures, came within 0.02 eV of 18 r²SCAN barriers of closed-shell defects in hosts with a gap, on average, and 0.11 at worst.", "migration_barrier_eV": {"r2SCAN": 0.81, "HSE06": 0.86}, "r2SCAN_barrier_is_for_travel": "along [0 0 1]", "directions": {"about": "These are r²SCAN's as relaxed, and those by extent count from form A. Directions and planes are in the conventional cell, and stand for their equivalents, which together may span more dimensions than one path does. All but the lowest had a lighter search, and so are upper bounds.", "r2SCAN_barriers_by_extent_of_travel_eV": {"along [0 0 1]": 0.81, "in all three dimensions": 1.81}}, "path": {"about": "Structures and energies here are r²SCAN's as relaxed, before the final single points, and energies count from form A. A letter stands for all of a form's copies by symmetry, and a hop may be taken either way. Up to five of the lowest forms are listed, with those on the path. Other atoms than those named may lie well off their sites.", "forms": {"A": {"r2SCAN_energy_eV": 0.0, "is": "Ti between the sites. Nearest to the guest are 3 O at 1.82 to 1.85 Å and 3 O at 2.09 to 2.12 Å."}, "B": {"r2SCAN_energy_eV": 0.1, "is": "Ti between the sites. Nearest to the guest are 6 O at 1.95 to 1.96 Å."}, "C": {"r2SCAN_energy_eV": 0.1, "is": "Ti between the sites. Nearest to the guest are 3 O at 1.80 to 1.85 Å and 3 O at 2.06 to 2.15 Å."}, "D": {"r2SCAN_energy_eV": 0.19, "is": "Ti between the sites, with a displaced Ga atom 2.9 Å from it. Nearest to the guest are 4 O at 1.81 to 1.99 Å and 2 O at 2.25 Å."}, "E": {"r2SCAN_energy_eV": 0.23, "is": "Ti between the sites, with a displaced Ga atom 3.0 Å from it. Nearest to the guest are 4 O at 1.80 to 1.95 Å."}, "F": {"r2SCAN_energy_eV": 0.44, "is": "Ti between the sites. Nearest to the guest are 6 O at 1.95 Å."}}, "hops": [{"hop": 1, "between": ["D", "A"], "largest_moves": "Ga by 1.4 Å", "r2SCAN_energies_along_it_eV": [0.19, 0.32, 0.51, 0.21, 0.0]}, {"hop": 2, "between": ["B", "D"], "largest_moves": "Ga by 1.3 Å and Ti by 0.5 Å", "r2SCAN_energies_along_it_eV": [0.1, 0.31, 0.32, 0.43, 0.19]}, {"hop": 3, "between": ["E", "D"], "largest_moves": "Ti by 1.9 Å", "r2SCAN_energies_along_it_eV": [0.23, 0.29, 0.63, 0.64, 0.81, 0.52, 0.26, 0.19], "is_the_highest": true}, {"hop": 4, "between": ["E", "F"], "largest_moves": "Ga by 1.5 Å and Ti by 0.5 Å", "r2SCAN_energies_along_it_eV": [0.23, 0.49, 0.5, 0.65, 0.5, 0.44]}], "a_sequence_of_hops_that_repeats": [1, 2, 2, 3, 4, 4, 3, 1], "at_the_highest_saddle": "Nearest to the guest are 4 O at 1.80 to 2.04 Å."}, "r2SCAN_as_relaxed_by_sites_in_the_supercell_eV": {"90": 0.83, "240": 0.81, "90, for the larger cell's form and saddle": 0.81}, "structures": {"about": "The cells are the host's r²SCAN ones. The atoms are those within 4.5 Å of the guest, in Å from it, as r²SCAN relaxed them. The saddle needn't lie beside the lowest form.", "space_group": "C2/m (12)", "conventional_cell_ang": [[12.255, 0.0, 0.0], [0.0, 3.039, 0.0], [-1.386, 0.0, 5.64]], "supercell_ang": [[13.641, 0.0, -5.64], [-2.772, 9.117, 11.281], [-2.772, -9.117, 11.281]], "lowest_form": ["Ti 0.00 0.00 0.00", "O 1.75 0.00 0.49", "O 0.11 1.48 -1.10", "O 0.11 -1.48 -1.11", "O -2.09 0.00 -0.11", "O -0.51 1.39 1.51", "O -0.51 -1.39 1.51", "Ga 2.13 -1.58 -0.94", "Ga 2.13 1.58 -0.94", "Ga -0.56 0.00 2.81", "Ga -2.41 0.00 -1.93", "O 2.39 0.00 -2.03", "Ga -2.50 1.59 1.22", "Ga -2.50 -1.59 1.22", "Ga -0.90 -3.00 -1.46", "Ga -0.90 3.00 -1.46", "Ga 0.53 -2.96 1.87", "Ga 0.53 2.96 1.87", "O -1.33 0.00 -3.30", "O -2.59 0.00 2.43", "O 1.83 3.01 0.55", "O 1.83 -3.01 0.55", "O -2.29 2.95 -0.19", "O -2.29 -2.95 -0.19", "O 0.95 0.00 3.77", "Ga 3.67 0.00 1.31", "O 3.89 -1.51 -0.14", "O 3.89 1.51 -0.14", "Ga 1.83 0.00 -3.78", "O 2.36 3.09 -2.03", "O 2.36 -3.09 -2.04", "O 0.86 -1.53 -4.03", "O 0.86 1.54 -4.03", "O 3.34 1.52 2.43", "O 3.34 -1.52 2.43", "O -3.78 -1.35 -1.99", "O -3.78 1.35 -1.98"], "highest_saddle": ["Ti 0.00 0.00 0.00", "O 0.55 1.70 -0.19", "O 0.55 -1.70 -0.19", "O -1.70 0.00 0.79", "O -0.91 0.00 -1.82", "O 1.91 0.00 1.41", "Ga -2.52 0.00 -0.91", "O 2.57 0.00 -0.98", "Ga 2.47 -1.59 0.17", "Ga 2.47 1.59 0.17", "O -0.14 1.51 2.54", "O -0.14 -1.51 2.54", "Ga 0.86 0.00 2.96", "Ga -0.62 3.11 -0.44", "Ga -0.62 -3.11 -0.44", "Ga -2.05 1.58 2.35", "Ga -2.05 -1.58 2.35", "Ga 2.19 0.00 -2.77", "O 1.20 1.53 -3.00", "O 1.20 -1.53 -3.00", "O -1.94 2.97 0.86", "O -1.94 -2.97 0.86", "Ga -0.66 1.58 -3.39", "Ga -0.66 -1.58 -3.39", "O -1.06 3.04 -2.20", "O -1.06 -3.04 -2.20", "O -3.48 1.53 -1.08", "O -3.48 -1.53 -1.08", "O 2.21 3.03 1.59", "O 2.21 -3.03 1.59", "O -2.41 0.00 3.38", "O 2.79 3.07 -0.99", "O 2.79 -3.07 -0.99", "Ga 0.86 3.04 2.88", "Ga 0.86 -3.04 2.88"]}, "warnings_in_any_run_including_those_set_aside": {"cutoff_below_recommended": "The cutoff of 420 eV is below the recommended 500 eV.", "changed_orbitals": "An atom's p, d or f electrons moved to other orbitals or atoms between two SCF runs.", "lost_moment": "An atom or the cell lost its initial magnetic moment.", "neb_end_point": "The first end point is at least 0.383 eV higher than another geometry on the same side of the energy maximum, so the barrier from this end point is underestimated."}, "run_times": ["a first look at one charge, with several r²SCAN relaxations side by side, in our DFT code (91 atoms): 468 s on 16 vCPUs (AMD EPYC).", "a stretch of the search, which is many r²SCAN relaxations and elastic bands, in our DFT code, 6 runs (91 to 241 atoms): 644 to 6,300 s each on 16 vCPUs (AMD EPYC).", "r²SCAN single point, in our DFT code, 2 runs (91 atoms): 21 to 25 s each on 16 vCPUs (AMD EPYC).", "r²SCAN single point, at the higher cutoff and on the finer mesh, in our DFT code, 5 runs (241 atoms): 231 to 291 s each on 16 vCPUs (AMD EPYC).", "relaxations in r²SCAN and then in HSE06, in our DFT code, 3 runs (91 atoms): 74 to 97 s each on 16 vCPUs (AMD EPYC).", "elastic bands in r²SCAN and then in HSE06, with their ends' relaxations, in our DFT code, 2 runs (91 atoms): 368 to 444 s each on 16 vCPUs (AMD EPYC).", "HSE06 single point, in our DFT code (91 atoms): 56 s on 16 vCPUs (AMD EPYC).", "r²SCAN single points that test a closed shell against spin-polarised states, in our DFT code, 3 runs (91 to 241 atoms): 57 to 482 s each on 16 vCPUs (AMD EPYC)."]}